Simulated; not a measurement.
{"formula": "Eu5Ta4O15", "space_group": "P-3m1", "property": "Bader charges", "method": {"name": "r²SCAN, with Bader's analysis of the density", "program": "our DFT code", "known_error": "In our tests on over 100 crystals, our DFT code's and VASP's mean charges of an element differed by 0.01 e in the median, and by about 0.3 e at most, in perchlorates, where our DFT code's match a calculation with all the electrons."}, "notes": ["Sites are numbered by element in the order of the structure's list, and are given only where an element's atoms differ by 0.05 e or more.", "A Bader charge is not an oxidation state: in a salt it's usually smaller, and in an alloy it also counts how the atoms share the space.", "Our own script averages the atoms' charges, and gives any maximum of the density on a bond between two like atoms of a non-metal or metalloid to those atoms.", "Electrons between the atoms, as in an electride, count as an atom's unless the density has a maximum there.", "The values leave out spin–orbit coupling.", "The remaining notes are on the crystal's structure and ground state.", "A real form can lie above another if it is made at high pressure or temperature. DFT can also misrank two forms, as r²SCAN puts rutile above anatase, and hcp Co above bcc.", "r²SCAN can make the volume of a compound of divalent Eu 5% too small.", "r²SCAN can choose the wrong magnetic order in a metal."], "caution": "The crystal's structure or ground state is in some doubt; see the notes after the results.", "values": {"mean_charges_e": {"Eu": 1.67, "Ta": 2.93, "O": -1.34}, "charges_of_unlike_sites_e": {"O1": -1.37, "O2": -1.36, "O3": -1.29}, "mean_basin_volumes_Å3": {"Eu": 17.4, "Ta": 9.0, "O": 12.8}}, "structure": {"cell": {"a": 5.638, "c": 11.475}, "sites": [["Eu", "1a", 0, 0, 0], ["Eu", "2d", "1/3", "2/3", 0.2255], ["Eu", "2d", "1/3", "2/3", 0.5587], ["Ta", "2c", 0, 0, 0.3174], ["Ta", "2d", "1/3", "2/3", 0.896], ["O", "3e", 0.5, 0, 0], ["O", "6i", 0.164, 0.836, 0.8055], ["O", "6i", 0.1701, 0.8299, 0.3928]], "relaxed_in": "r²SCAN", "starting_structure": "a calculated one from the Materials Project"}, "ground_state": {"method": "r²SCAN", "program": "our DFT code", "energy_above_hull_meV_per_atom": 25, "magnetic_order": "ferrimagnetic", "kind_of_order_is_decided_in_this_method": false}, "notes_on_the_results": {"notes": ["The remaining notes are on the crystal's structure and ground state.", "The crystal lies 25 meV per atom above another structure of this formula, one built by analogy with a form of Sr₅Ta₄O₁₅, in space group P-3c1.", "The magnetic order is undecided, since the lowest states are too close to rank with confidence.", "r²SCAN puts europium's filled 4f states too high, which often closes a gap, and then makes its magnetic order unreliable. In that functional the crystal's electrons nearly fill whole bands, so the real one may well be a semiconductor.", "Spin–orbit coupling takes the ground state's density of states at the Fermi level from 0.23 to 0.00 per eV per atom."]}, "run_times": {"this_property": ["Our DFT code, r²SCAN single point with Bader charges (24 atoms, 450 k-points, spin-polarised): 98 s on 16 vCPUs (AMD EPYC)."]}}